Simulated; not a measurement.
{"series": "The resistance that guests add to the Σ5 (001) twist boundary of Al (fcc)", "what_changes": "the guest", "about": "These values are gathered from the members' own records, and the series may have further members that aren't given here. A pair of members is compared in the methods that have both. The methods disagree on it if two put it in opposite orders, each by more than any stated margin, and it's otherwise too close to tell if one is within that margin. Signs are counted likewise. A percentage is null where the mean size is within the margin. Agreement between methods doesn't show that they're right.", "quantities": [{"quantity": "the added specific resistance at 1.25 guests per nm², in fΩ m²", "methods_and_checks": ["Landauer transmission from plane-wave DFT, in r²SCAN, PBEsol and LAK (the meta-GGA of Lebeda, Aschebrock and Kümmel), across one flat, ordered boundary that r²SCAN relaxed from potentials' proposals. The resistance leaves out the perfect crystals' ballistic one. We found no usable measurement of what a known amount of an impurity adds to a boundary's resistance. On elemental metals' clean boundaries this method missed its lab check, as in earlier studies, since real polycrystals resisted up to several times as much. The guests are an ordered array, relaxed from the lowest site that a dilute search found."], "members": [{"member": "Cu", "note": "The clean boundary has 0.282 fΩ m² in r²SCAN. From its start at the searched site the grains slid by 0.6 Å, and neighbours' distances changed by up to 1.2 Å. So the boundary has changed its form, and the added resistance includes that. In r²SCAN and PBEsol and LAK this cell or the clean one lacks the second, refined self-consistent run, so their difference is less sure.", "r²SCAN": 0.002, "PBEsol": 0.006, "LAK": 0.001}, {"member": "O", "note": "The clean boundary has 0.282 fΩ m² in r²SCAN. From its start at the searched site the grains slid by 0.5 Å, and neighbours' distances changed by up to 0.3 Å. So the boundary has changed its form, and the added resistance includes that. In r²SCAN and PBEsol and LAK this cell or the clean one lacks the second, refined self-consistent run, so their difference is less sure.", "r²SCAN": 0.044, "PBEsol": 0.056, "LAK": 0.04}, {"member": "Si", "note": "The clean boundary has 0.282 fΩ m² in r²SCAN. From its start at the searched site the grains slid by 0.2 Å, and neighbours' distances changed by up to 1.2 Å. So the boundary has changed its form, and the added resistance includes that. In r²SCAN and PBEsol and LAK this cell or the clean one lacks the second, refined self-consistent run, so their difference is less sure.", "r²SCAN": 0.011, "PBEsol": 0.009, "LAK": 0.011}, {"member": "Ti", "note": "The clean boundary has 0.282 fΩ m² in r²SCAN. From its start at the searched site the grains slid by 0.5 Å, and neighbours' distances changed by up to 0.3 Å. So the boundary has changed its form, and the added resistance includes that. In r²SCAN and PBEsol and LAK this cell or the clean one lacks the second, refined self-consistent run, so their difference is less sure. In the transmission's longer slab r²SCAN leaves a force of 0.16 eV/Å on a relaxed atom.", "r²SCAN": 0.13, "PBEsol": 0.131, "LAK": 0.129}], "agreement": {"margin": 0.0085, "all methods": {"on_each_member's_sign": {"agree": 3, "disagree": 0, "too_close_to_tell": 1}, "on_each_pair's_order": {"agree": 5, "disagree": 0, "too_close_to_tell": 1}}, "PBEsol against r²SCAN": {"on_each_member's_sign": {"agree": 3, "disagree": 0, "too_close_to_tell": 1}, "on_each_pair's_order": {"agree": 5, "disagree": 0, "too_close_to_tell": 1}, "mean_difference": 0.00375, "mean_absolute_difference_as_percent_of_the_mean_size": 10.2, "mean_absolute_difference_in_changes_between_members_as_percent_of_their_mean_size": 10.8}, "LAK against r²SCAN": {"on_each_member's_sign": {"agree": 3, "disagree": 0, "too_close_to_tell": 1}, "on_each_pair's_order": {"agree": 6, "disagree": 0}, "mean_difference": -0.0015, "mean_absolute_difference_as_percent_of_the_mean_size": 3.2, "mean_absolute_difference_in_changes_between_members_as_percent_of_their_mean_size": 2.9}}}, {"quantity": "the added specific resistance at 2.51 guests per nm², in fΩ m²", "methods_and_checks": ["Landauer transmission from plane-wave DFT, in r²SCAN, PBEsol and LAK (the meta-GGA of Lebeda, Aschebrock and Kümmel), across one flat, ordered boundary that r²SCAN relaxed from potentials' proposals. The resistance leaves out the perfect crystals' ballistic one. We found no usable measurement of what a known amount of an impurity adds to a boundary's resistance. On elemental metals' clean boundaries this method missed its lab check, as in earlier studies, since real polycrystals resisted up to several times as much. The guests are an ordered array, relaxed from the lowest site that a dilute search found."], "members": [{"member": "Cu", "note": "The clean boundary has 0.282 fΩ m² in r²SCAN. From its start at the searched site the grains slid by 0.7 Å, and neighbours' distances changed by up to 0.6 Å. So the boundary has changed its form, and the added resistance includes that. In r²SCAN and PBEsol and LAK this cell or the clean one lacks the second, refined self-consistent run, so their difference is less sure.", "r²SCAN": 0.0, "PBEsol": 0.009, "LAK": -0.002}, {"member": "O", "note": "The clean boundary has 0.282 fΩ m² in r²SCAN. From its start at the searched site the grains slid by 0.4 Å, and neighbours' distances changed by up to 0.3 Å. So the boundary has changed its form, and the added resistance includes that. In r²SCAN and PBEsol and LAK this cell or the clean one lacks the second, refined self-consistent run, so their difference is less sure.", "r²SCAN": 0.093, "PBEsol": 0.111, "LAK": 0.087}, {"member": "Si", "note": "The clean boundary has 0.282 fΩ m² in r²SCAN. From its start at the searched site the grains slid by 0.1 Å, and neighbours' distances changed by up to 1.2 Å. So the boundary has changed its form, and the added resistance includes that. In r²SCAN and PBEsol and LAK this cell or the clean one lacks the second, refined self-consistent run, so their difference is less sure.", "r²SCAN": 0.013, "PBEsol": 0.012, "LAK": 0.013}, {"member": "Ti", "note": "The clean boundary has 0.282 fΩ m² in r²SCAN. In r²SCAN and PBEsol and LAK this cell or the clean one lacks the second, refined self-consistent run, so their difference is less sure. In the transmission's longer slab r²SCAN leaves a force of 0.19 eV/Å on a relaxed atom.", "r²SCAN": 0.296, "PBEsol": 0.303, "LAK": 0.291}], "agreement": {"margin": 0.0085, "all methods": {"on_each_member's_sign": {"agree": 3, "disagree": 0, "too_close_to_tell": 1}, "on_each_pair's_order": {"agree": 5, "disagree": 0, "too_close_to_tell": 1}}, "PBEsol against r²SCAN": {"on_each_member's_sign": {"agree": 3, "disagree": 0, "too_close_to_tell": 1}, "on_each_pair's_order": {"agree": 5, "disagree": 0, "too_close_to_tell": 1}, "mean_difference": 0.00825, "mean_absolute_difference_as_percent_of_the_mean_size": 8.7, "mean_absolute_difference_in_changes_between_members_as_percent_of_their_mean_size": 6.1}, "LAK against r²SCAN": {"on_each_member's_sign": {"agree": 3, "disagree": 0, "too_close_to_tell": 1}, "on_each_pair's_order": {"agree": 6, "disagree": 0}, "mean_difference": -0.00325, "mean_absolute_difference_as_percent_of_the_mean_size": 3.2, "mean_absolute_difference_in_changes_between_members_as_percent_of_their_mean_size": 2.2}}}]}